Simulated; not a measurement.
{"formula": "C14H16N2O4", "space_group": "Pc", "property": "orbital make-up of the electronic states", "method": {"name": "r²SCAN+rVV10, with Löwdin's projections of the states", "program": "our DFT code", "known_error": "In our tests on 61 crystals, our DFT code and VASP agreed within 0.05 eV on a centre and 1 point on a share nine times in ten, but another choice of orbitals often changes a share by 10 to 60% of itself, and typically moves a centre by 0.1 eV, or by 0.3 for an early metal's d and 0.7 for a metal's p."}, "notes": ["Our DFT code projects the states on free atoms' orbitals, made orthogonal by Löwdin's method, and our own script averages over energy, so counts and shares are approximate.", "A shell's centre is the mean energy of the middle 80% of its filled states, over all its element's atoms, and its marks are the means around their 10% and 90% points. Its count includes its share of the bonds, so a formally empty shell has one too.", "What a shell has below the lowest energy that is counted, as in the 2s bands of N, O and F, is left out, so its count can be short.", "Energies are from the valence-band top, and states are counted down to −12 eV. A shell may have gaps between its marks, so its centre is a mean and needn't be a level. Weight in a distant band can pull a mark far out, and the centre too.", "The shares of the highest filled and the lowest empty state are means over any states that are degenerate with them. Those within 0.3 eV can differ, since a flatter band nearby can outweigh that state.", "The rest of the states lies in shells that aren't named, such as most elements' outer s, or in no orbital, as between the atoms.", "The remaining notes are on the crystal's structure and ground state.", "In a crystal of molecules, the gap in r²SCAN+rVV10 was typically 35 to 45% narrower than by G₀W₀ in our tests."], "caution": "The crystal's structure or ground state is in some doubt; see the notes after the results.", "values": {"filled_shells": {"C 2p": {"electrons_per_atom": 2.7, "centre_eV": -4.45, "lower_mark_eV": -8.8, "upper_mark_eV": -0.8}, "H 1s": {"electrons_per_atom": 0.6, "centre_eV": -5.11, "lower_mark_eV": -9.2, "upper_mark_eV": -2.7}, "O 2p": {"electrons_per_atom": 4.7, "centre_eV": -3.04, "lower_mark_eV": -7.4, "upper_mark_eV": -0.1}, "N 2p": {"electrons_per_atom": 3.6, "centre_eV": -3.67, "lower_mark_eV": -9.3, "upper_mark_eV": -0.6}}, "shares_within_0.3_eV_of_the_valence_band_top_percent": {"O 2p": 80, "C 2p": 14, "N 2p": 2, "H 1s": 2, "the rest": 3}, "shares_within_0.3_eV_of_the_conduction_band_bottom_percent": {"C 2p": 68, "N 2p": 28, "the rest": 4}, "shares_of_the_highest_filled_state_percent": {"O 2p": 82, "C 2p": 12, "N 2p": 2, "H 1s": 1, "the rest": 3}, "shares_of_the_lowest_empty_state_percent": {"C 2p": 67, "N 2p": 29, "the rest": 4}}, "structure": {"cell": {"a": 3.651, "b": 8.222, "c": 21.582, "beta": 97.15}, "sites": [["C", "2a", 0, -0.008, 0], ["C", "2a", 0.0396, 0.1587, 0.9901], ["C", "2a", 0.0773, 0.3643, 0.146], ["C", "2a", 0.0453, 0.1149, 0.4519], ["C", "2a", 0.1085, 0.244, 0.1021], ["C", "2a", 0.1242, 0.2097, 0.9317], ["C", "2a", 0.165, 0.094, 0.8866], ["C", "2a", 0.4355, 0.405, 0.3418], ["C", "2a", 0.5825, 0.4745, 0.7991], ["C", "2a", 0.7443, 0.0215, 0.2289], ["C", "2a", 0.7476, 0.1165, 0.6836], ["C", "2a", 0.8269, 0.4555, 0.5711], ["C", "2a", 0.8538, 0.4332, 0.0238], ["C", "2a", 0.9987, 0.2791, 0.0392], ["H", "2a", 0.0199, 0.2454, 0.4573], ["H", "2a", 0.1698, 0.3371, 0.9222], ["H", "2a", 0.1659, 0.3425, 0.1953], ["H", "2a", 0.2327, 0.1297, 0.8409], ["H", "2a", 0.2273, 0.1264, 0.1158], ["H", "2a", 0.226, 0.1902, 0.3473], ["H", "2a", 0.3533, 0.4044, 0.7749], ["H", "2a", 0.5809, 0.1228, 0.2086], ["H", "2a", 0.636, 0.0197, 0.7711], ["H", "2a", 0.721, 0.4649, 0.2637], ["H", "2a", 0.7686, 0.3897, 0.8258], ["H", "2a", 0.7106, 0.335, 0.5619], ["H", "2a", 0.7557, 0.4657, 0.976], ["H", "2a", 1.0248, 0.0636, 0.2433], ["H", "2a", 0.9309, 0.3384, 0.6767], ["H", "2a", 0.9311, 0.0535, 0.5442], ["O", "2a", 0.3166, 0.2689, 0.314], ["O", "2a", 0.4172, 0.4316, 0.3972], ["O", "2a", 0.5943, 0.1123, 0.63], ["O", "2a", 0.9366, 0.2426, 0.7083], ["N", "2a", 0.1261, 0.0653, 0.3961], ["N", "2a", 0.9397, 0.488, 0.6312]], "relaxed_in": "r²SCAN+rVV10", "starting_structure": "a measured one from the Crystallography Open Database"}, "ground_state": {"method": "r²SCAN+rVV10", "program": "our DFT code", "energy_above_hull_meV_per_atom": 164, "magnetic_order": "none"}, "notes_on_the_results": {"notes": ["The remaining notes are on the crystal's structure and ground state.", "The crystal's relaxation moved far from the starting structure.", "Its volume ends 10% smaller and its cell's a ends 6% shorter than in the measured structure from which it began. The calculation leaves out thermal and zero-point expansion."]}, "run_times": {"this_property": ["Our DFT code, r²SCAN+rVV10 single point with density of states (72 atoms, 63 k-points, 315-point k-mesh for the density of states): 2.8 min on 16 vCPUs (AMD EPYC)."]}}